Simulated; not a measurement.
{"formula": "BaCuSF", "space_group": "P4/nmm", "property": "relaxed structure and ground state", "method": {"name": "rVV10", "program": "VASP 6.6.1", "in_general": "The crystal is relaxed with density functional theory in VASP, a plane-wave PAW code, using rVV10, a nonlocal van der Waals functional, with spin. DFT starts from a learned potential's guess (PET-MAD or PET-OMat) where that lies near the starting structure, and from the starting structure too where the guess goes far. A few collinear magnetic orders are tried wherever a moment survives, and the relaxation keeps the starting symmetry unless such an order lowers it. All this is at 0 K, for perfectly ordered crystals, without zero-point energy, spin–orbit coupling or a Hubbard U. VASP gives the energies, forces and stresses, and our own optimiser moves the atoms and the cell, with the stress corrected for the finite cutoff."}, "values": {"volume_Å3_per_atom": 19.42, "density_g_per_cm3": 5.39, "formation_energy_eV_per_atom": -2.159, "band_gap_eV": 1.6, "least_direct_gap_eV": 1.6, "magnetic_order": "none"}, "structure": {"origin_choice": 2, "cell": {"a": 4.137, "c": 9.076}, "sites": [["Ba", "2c", 0.25, 0.25, 0.3219], ["Cu", "2a", 0.75, 0.25, 0], ["S", "2c", 0.25, 0.25, 0.8519], ["F", "2b", 0.75, 0.25, 0.5]], "relaxed_in": "rVV10", "starting_structure": "a calculated one from the Materials Project", "before_relaxation": {"space_group": "P4/nmm", "origin_choice": 2, "cell": {"a": 4.13, "c": 9.106}, "sites": [["Ba", "2c", 0.25, 0.25, 0.3199], ["Cu", "2a", 0.75, 0.25, 0], ["S", "2c", 0.25, 0.25, 0.8565], ["F", "2b", 0.75, 0.25, 0.5]]}}, "notes_on_the_results": {"notes": ["Relaxed BaCuSF: space group P4/nmm, 8 atoms in the primitive cell, 19.42 Å³ per atom, 5.39 g/cm³", "Neighbours: Ba has 4 F at 2.63 Å and 4 S at 3.32 Å. Cu has 4 S at 2.47 Å and 4 Cu at 2.93 Å [CuS₄ tetrahedron, angles 107 to 114°]. S has 4 Cu at 2.47 Å and 4 Ba at 3.32 Å. F has 4 Ba at 2.63 Å. The shortest Ba–Cu distance is 3.58 Å.", "Formation energy: −2.159 eV per atom, from bcc Ba (space group Im-3m), fcc Cu (space group Fm-3m), orthorhombic S₈ (space group Fddd) and F₂ molecules.", "Magnetism: no moments survive from a start with parallel spins.", "Band gap (rVV10): 1.60 eV, direct, at Γ."]}, "run_times": {"this_calculation": ["VASP, rVV10 single point, 2 runs (8 atoms): 34 s (32 k-points, spin-polarised, light settings) and 47 s (128 k-points) on 16 vCPUs (AMD EPYC).", "The learned potential PET-OMat, finite-difference Hessian to precondition DFT's relaxation (8 atoms): 7 s on 4 vCPUs (AMD EPYC).", "VASP, rVV10 relaxation (8 atoms, 32 k-points, 3 steps): 64 s on 16 vCPUs (AMD EPYC).", "VASP, rVV10 single point with band energies (8 atoms, 64 k-points, bands at 66 k-points): 68 s on 16 vCPUs (AMD EPYC).", "Together these used 57 vCPU-minutes."]}}